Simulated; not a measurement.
{"formula": "CoTiTaO6", "space_group": "P4_2nm", "property": "electric field gradients and quadrupole couplings", "method": {"name": "r²SCAN+U (U = 2.3 eV on Co and 1.4 eV on Ti)", "program": "dft", "known_error": "In our tests on 74 crystals, none a known magnet or with a U, 83 quadrupole couplings lay typically 10% from the measured ones, but small ones can be far off, and in four salts with nearly degenerate d orbitals Fe's Mössbauer splittings were mostly 1.6 to 3 times too large."}, "notes": ["The gradients are for atoms at rest. Vzz is the tensor's principal value of largest size. A coupling is the size of eQVzz/h, for the isotope's tabulated quadrupole moment Q (Stone, IAEA, INDC(NDS)-0833, 2021). A site's number counts its element's sites in the structure's order.", "Spin–orbit coupling is left out, which can move the gradients at and beside Ta. In our tests it moved some heavy elements' by next to nothing, and Bi's in Bi₂Se₃ by over half.", "The remaining notes are on the crystal's structure and ground state.", "In a compound of low-spin Fe, Co or Ni without moments, the gap in r²SCAN+U can be too wide as well as too narrow."], "caution": "Some of these results are doubtful; see the notes after them.", "values": {"sites": {"Co": {"Vzz_1e21_V_per_m2": -2.59, "asymmetry": 0.57, "Vzz_axis": "at right angles to c", "isotope": "59Co", "quadrupole_coupling_size_MHz": 26.3, "highest_NQR_line_MHz": 5.45}, "Ti": {"Vzz_1e21_V_per_m2": 1.95, "asymmetry": 0.82, "isotope": "49Ti", "quadrupole_coupling_size_MHz": 11.6, "highest_NQR_line_MHz": 2.31}, "Ta": {"Vzz_1e21_V_per_m2": -16.0, "asymmetry": 0.44, "isotope": "181Ta", "quadrupole_coupling_size_MHz": 1225, "highest_NQR_line_MHz": 257}, "O1": {"Vzz_1e21_V_per_m2": 5.81, "asymmetry": 0.76, "isotope": "17O", "quadrupole_coupling_size_MHz": 3.59, "highest_NQR_line_MHz": 0.989}, "O2": {"Vzz_1e21_V_per_m2": 6.57, "asymmetry": 0.54, "isotope": "17O", "quadrupole_coupling_size_MHz": 4.07, "highest_NQR_line_MHz": 1.16}, "O3": {"Vzz_1e21_V_per_m2": 6.91, "asymmetry": 0.55, "isotope": "17O", "quadrupole_coupling_size_MHz": 4.28, "highest_NQR_line_MHz": 1.22}}}, "structure": {"cell": {"a": 4.574, "c": 8.885}, "sites": [["Co", "2a", 0, 0, 0], ["Ti", "2a", 0, 0, 0.3305], ["Ta", "2a", 0, 0, 0.6666], ["O", "4c", 0.1915, 0.1915, 0.1645], ["O", "4c", 0.1957, 0.1957, 0.837], ["O", "4c", 0.201, 0.201, 0.5004]], "relaxed_in": "r²SCAN+U (U = 2.3 eV on Co and 1.4 eV on Ti)", "starting_structure": "a calculated one from the Alexandria database"}, "ground_state": {"method": "r²SCAN+U", "program": "dft", "energy_above_hull_meV_per_atom": 49, "magnetic_order": "none"}, "notes_on_the_results": {"notes": ["By Löwdin's projections, Co's d orbitals hold 7.21 electrons, and dxy + dx²−y² − (dxz + dyz)/2 − dz² is −0.10, with z along the axis of Vzz. These counts move charge from anions to cations, so they compare only between sites with like neighbours, and to about 0.03 electron. A positive imbalance makes Vzz more positive, but uneven p orbitals, which aren't counted, often outweigh it.", "Where the asymmetry is near 1, Vzz's sign and axis say little."]}, "run_times": {"this_property": ["r²SCAN+U single point with electric field gradients (18 atoms, 192 k-points): 41 s on 4 vCPUs (Intel Xeon).", "r²SCAN+U single point (18 atoms, 192 k-points): 48 s on 4 vCPUs (Intel Xeon).", "Together these used 5.9 vCPU-minutes."]}}